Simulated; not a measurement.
{"formula": "BiScS3", "space_group": "P2_1/m", "property": "band gap", "method": {"name": "HSE06, without phonons or spin–orbit coupling, but for the values that name the coupling", "program": "dft", "known_error": "In our tests on 56 compounds of Tl, Pb or Bi, HSE06 without spin–orbit coupling missed the measured gap by 0.5 eV on average, and was usually too wide."}, "notes": ["HSE06's band edges were sought on its k-mesh, at points where the ground state's bands lie at or near their edges, and where its own levels pointed to a narrower gap. So a place that symmetry doesn't fix is usually taken from those bands, and is only rough.", "The change that spin–orbit coupling makes to the gap is from HSE06 made self-consistent with it.", "In our tests on 16 gaps under 4 eV, HSE06 with the coupling was 0.2 eV narrower than measured on average, and it can be 1 eV narrower in an ionic crystal.", "Coordinates of k are in the reciprocal axes of the conventional cell."], "structure": {"cell": {"a": 6.359, "b": 3.829, "c": 10.659, "beta": 104.26}, "sites": [["Bi", "2e", 0.1297, 0.25, 0.1606], ["Sc", "2e", 0.2619, 0.25, 0.5169], ["S", "2e", 0.5169, 0.25, 0.3563], ["S", "2e", 0.7254, 0.25, 0.9665], ["S", "2e", 0.9553, 0.25, 0.63]], "relaxed_in": "r²SCAN+rVV10", "starting_structure": "a calculated one from the Alexandria database"}, "values": {"band_gap_eV": 1.81, "gap_type": "indirect", "valence_top_at": "near k = (0.2, 0, 0.31)", "conduction_bottom_at": "Γ", "least_direct_gap_eV": 2.07, "least_direct_gap_at": "Γ", "band_gap_with_spin_orbit_eV": 1.4, "least_direct_gap_with_spin_orbit_eV": 1.72}, "ground_state": {"method": "r²SCAN+rVV10", "program": "dft", "energy_above_hull_meV_per_atom": 50, "band_gap_eV": 1.34, "band_gap_with_spin_orbit_eV": 1.05, "magnetic_order": "none"}, "run_times": {"this_property": ["HSE06 single point with band energies, 2 runs (10 atoms): 29 s (18 k-points, bands at 2 k-points) and 68 s (60 k-points, bands at 1 k-point) on 16 vCPUs (AMD EPYC).", "HSE06+SOC single point with band energies (10 atoms, 18 k-points, bands at 2 k-points): 4.4 min on 16 vCPUs (AMD EPYC).", "Together these used 97 vCPU-minutes."]}}